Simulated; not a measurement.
{"formula": "YSnF7", "space_group": "P2_1", "property": "spin–orbit splittings at the band edges", "method": {"name": "r²SCAN with spin–orbit coupling", "program": "dft", "known_error": "In our tests on 11 semiconductors with no atom heavier than tellurium, r²SCAN's split-off energies were typically 5% under the measured ones (in Carrier and Wei, arXiv:cond-mat/0403409), while its gaps are usually too narrow, and its spin splittings have had only one test against measurement (Sakano et al., arXiv:1205.3005)."}, "notes": ["The bands, and so the gap, were made self-consistent with spin–orbit coupling, with no atom moved.", "Coordinates of k are in the reciprocal axes of the conventional cell.", "The remaining notes are on the crystal's structure and ground state.", "A real form can lie above another if it is made at high pressure or temperature. DFT can also misrank two forms, as r²SCAN puts rutile above anatase, and hcp Co above bcc.", "The gap of a halide in r²SCAN is typically 25 to 35% too narrow, by our tests."], "caution": "The crystal's structure or ground state is in some doubt; see the notes after the results.", "values": {"r²SCAN_gap_without_the_coupling_eV": 6.06, "r²SCAN_gap_with_the_coupling_eV": 6.06, "valence_top_at": "near k = (0.17, 0, 0.17)", "conduction_bottom_at": "Γ", "valence_spin_splitting_meV": 1, "conduction_spin_splitting_meV": 0, "conduction_spin_splitting_coefficient_α_eV_Å": "under 0.05"}, "structure": {"cell": {"a": 5.962, "b": 5.676, "c": 8.132, "beta": 102.7}, "sites": [["Y", "2a", 0.1565, 0, 0.1882], ["Sn", "2a", 0.3121, 0.0086, 0.7257], ["F", "2a", 0.0395, 0.7011, 0.0199], ["F", "2a", 0.0534, 0.7873, 0.7064], ["F", "2a", 0.1092, 0.2877, 0.7086], ["F", "2a", 0.2657, 0.0018, 0.4796], ["F", "2a", 0.3693, 0.0091, 0.9731], ["F", "2a", 0.4331, 0.7316, 0.2678], ["F", "2a", 0.4561, 0.2548, 0.2595]], "relaxed_in": "r²SCAN", "starting_structure": "a calculated one from the Alexandria database"}, "ground_state": {"method": "r²SCAN", "program": "dft", "energy_above_hull_meV_per_atom": 8, "magnetic_order": "none"}, "notes_on_the_results": {"notes": ["Without the coupling, neither edge is a threefold level that lies clear of the other bands, so no split-off energy is given.", "Spins at the valence edge: the band's two branches lie within 1 meV of each other. The edge is a valley away from the k-points at which time reversal makes them meet, so it has no linear coefficient.", "Spins at the conduction edge: the band's two branches lie within 1 meV of each other. Near Γ they have no splitting that is linear in k, or one with a coefficient under 0.05 eV Å.", "The remaining notes are on the crystal's structure and ground state.", "The crystal lies 8 meV per atom above another structure of this formula, one from the Materials Project in space group P2_1/c."]}, "run_times": {"this_property": ["r²SCAN+SOC single point with band energies (18 atoms, 36 k-points, with a search for the band edges over many further k-points): 64 s on 16 vCPUs (AMD EPYC)."]}}